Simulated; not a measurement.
{"formula": "TiCoIrPt", "space_group": "Pmmm", "property": "electric field gradients and quadrupole couplings", "method": {"name": "r²SCAN", "program": "dft", "known_error": "These runs use the DFT code's usual PAW data, as the ground state did."}, "notes": ["The gradients are for atoms at rest. Vzz is the tensor's principal value of largest size. A coupling is the size of eQVzz/h, for the isotope's tabulated quadrupole moment Q (Stone, IAEA, INDC(NDS)-0833, 2021).", "Spin–orbit coupling is left out, which can move the gradients at and beside Ir and Pt. In our tests it moved some heavy elements' by next to nothing, and Bi's in Bi₂Se₃ by over half.", "We haven't compared a gradient at Pt with measurement, so the known error doesn't cover it.", "The gradients are those of the magnetic state, whose order, uneven filling of the orbitals or slight distortion can give a site a gradient or an asymmetry that the structure's symmetry forbids. Where it makes a site's atoms differ, the largest is given. An NQR line leaves out the hyperfine field of that order, which would split it.", "The remaining notes are on the crystal's structure and ground state.", "r²SCAN can give a metal moments that are too large, or that the real one lacks, and can choose the wrong order."], "caution": "Some of these results are doubtful; see the notes after them.", "values": {"sites": {"Ti": {"Vzz_1e21_V_per_m2": 1.45, "asymmetry": 0.8, "isotope": "49Ti", "quadrupole_coupling_size_MHz": 8.66, "highest_NQR_line_MHz": 1.73}, "Co": {"Vzz_1e21_V_per_m2": 3.54, "asymmetry": 0.68, "isotope": "59Co", "quadrupole_coupling_size_MHz": 35.9, "highest_NQR_line_MHz": 7.32}, "Ir": {"Vzz_1e21_V_per_m2": 13.9, "asymmetry": 0.38, "Vzz_axis": "along a", "isotope": "191Ir", "quadrupole_coupling_size_MHz": 275, "highest_NQR_line_MHz": 141}, "Pt": {"Vzz_1e21_V_per_m2": 17.9, "asymmetry": 0.14}}}, "structure": {"cell": {"a": 3.671, "b": 3.872, "c": 3.886}, "sites": [["Ti", "1a", 0, 0, 0], ["Co", "1g", 0, 0.5, 0.5], ["Ir", "1f", 0.5, 0.5, 0], ["Pt", "1d", 0.5, 0, 0.5]], "relaxed_in": "r²SCAN", "starting_structure": "a calculated one from the Alexandria database"}, "ground_state": {"method": "r²SCAN", "program": "dft", "energy_above_hull_meV_per_atom": 0, "magnetic_order": "antiferromagnetic"}, "notes_on_the_results": {"notes": ["By Löwdin's projections in the DFT code, Ir's d orbitals hold 8.05 electrons, and dxy + dx²−y² − (dxz + dyz)/2 − dz² is −0.02, with z along the axis of Vzz. These counts move charge from anions to cations, so they compare only between sites with like neighbours, and to about 0.03 electron. A positive imbalance makes Vzz more positive, but uneven p orbitals, which aren't counted, often outweigh it.", "The gradient at Pt is what is left of large parts that cancel.", "The gradient at Ir is less sure than the known error says.", "At Ti, Co and Pt, a coarser mesh of k-points may change the gradient by up to a quarter, or by 0.04 × 10²¹ V/m² where it is small."]}, "run_times": {"this_property": ["r²SCAN single point with electric field gradients (8 atoms, 3,564 k-points, spin-polarised): 2.5 min on 16 vCPUs (Intel Xeon).", "r²SCAN single point with electric field gradients on a coarser k-mesh as a check (8 atoms, 1,728 k-points, spin-polarised): 79 s on 16 vCPUs (Intel Xeon).", "r²SCAN single point (8 atoms, 800 k-points, spin-polarised): 39 s on 16 vCPUs (AMD EPYC).", "Together these used 72 vCPU-minutes."]}}